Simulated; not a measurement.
{"formula": "CoAs3", "space_group": "Im-3", "property": "the elastic constants, and the bulk, shear and Young's moduli, in a hybrid", "method": {"name": "small strains in a hybrid, starting from the crystal as relaxed in HSEsol", "program": "dft", "run_in": "HSEsol", "as_run": ["The DFT code strained the relaxed crystal in HSEsol. Its stresses aren't corrected for its coarse k-mesh, since r²SCAN's gap is so narrow that a strain may close it."], "in_general": "The crystal is strained slightly along each independent direction, in the hybrid that relaxed it and its own magnetic order. Each cell's atoms are relaxed on a coarse k-mesh, and r²SCAN's change of stress on a fine one corrects for that, except in a magnetic or correlated insulator, or where a strain nearly closes r²SCAN's gap. The moduli are Hill's means at 0 K. The DFT code relaxes the crystal and each strained cell's atoms, and gives the stresses. Our own scripts combine them and fit the constants."}, "caution": "Some of these results are doubtful; see the notes after them.", "values": {"bulk_modulus_in_GPa": 137, "shear_modulus_in_GPa": 107, "Young's_modulus_in_GPa": 255}, "structure": {"cell": {"a": 8.095}, "sites": [["Co", "8c", 0.25, 0.25, 0.25], ["As", "24g", 0, 0.1508, 0.3425]], "relaxed_in": "HSEsol", "starting_structure": "a measured one from the Crystallography Open Database"}, "notes_on_the_results": {"notes": ["The DFT code strained the relaxed crystal in HSEsol. Its stresses aren't corrected for its coarse k-mesh, since r²SCAN's gap is so narrow that a strain may close it.", "Elastic constants in GPa (atoms relaxed under strains of about 1%): C₁₁ = 301, C₁₂ = 55.9, C₄₄ = 97.7.", "A polycrystal, by Hill's mean: bulk modulus 137 GPa, shear modulus 107 GPa, Young's modulus 255 GPa, Poisson's ratio 0.19."]}, "run_times": {"this_calculation": ["HSEsol relaxation in a fixed cell for the elastic constants, 3 runs (16 atoms, 3×3×3 k-mesh): from 46 s (2 steps) to 5.5 min (6 steps) on 16 vCPUs (AMD EPYC), summing to 11 min."]}}